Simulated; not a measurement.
{"formula": "Mg4Sb2O9", "space_group": "P-3c1", "property": "point defect", "of": {"defect": "Sb vacancy"}, "method": {"name": "r²SCAN supercell at one k-point, searched from several starting structures in PBEsol, corrected for its size, and set against HSE06's band edges", "program": "VASP 6.6.1, with our DFT code for the band edges and the permittivity, and pydefect 0.10.1 for the correction"}, "notes": ["Charges from +3 to −5 were calculated, in a supercell of 120 atoms whose images lie 10.3 Å apart. There, at one mean-value k-point, away from Γ, VASP relaxed 73 defect structures with PBEsol, and then, with r²SCAN, the best at each charge that the defect held. A relaxation stops, often at its first step in the second functional, once it is predicted to gain under 4 meV more in the first or 8 meV in the second, and that gain is counted. One that runs out of steps may have up to 50 meV left. The size correction (after Kumagai and Oba) uses a static permittivity of 8.3 to 11.1 by axis.", "Each charge's spin was chosen at a k-point that splits degenerate levels, and in PBEsol unless another came close there, so a higher one may be the true one. Only the nearest neighbours are listed, so longer bonds may be left out.", "The remaining notes are on the crystal's structure and ground state.", "The gap in r²SCAN is typically 20 to 30% too narrow, by our tests."], "caution": "Some of these results are doubtful; see the notes after them.", "structure": {"cell": {"a": 5.169, "c": 13.962}, "sites": [["Mg", "4d", "1/3", "2/3", 0.0175], ["Mg", "4d", "1/3", "2/3", 0.3131], ["Sb", "4c", 0, 0, 0.1441], ["O", "6f", 0.2864, 0, 0.25], ["O", "12g", 0.0288, 0.3525, 0.9144]], "relaxed_in": "r²SCAN", "starting_structure": "a calculated one from the Alexandria database"}, "values": {"stable_charges": null, "transition_levels": null, "formation_energy_with_fermi_level_at_valence_band_top_eV": null, "formation_energy_with_fermi_level_in_mid_gap_eV": null}, "ground_state": {"method": "r²SCAN", "program": "our DFT code", "energy_above_hull_meV_per_atom": 0, "magnetic_order": "none"}, "notes_on_the_results": {"notes": ["The band edges are HSE06's, by our DFT code, 4.8 eV apart. Aligned by the mean electrostatic potential, HSE06's valence-band top lies 0.87 eV below r²SCAN's, and its conduction-band bottom 0.27 eV above r²SCAN's, whose gap is 3.68 eV with the supercell's settings. These values leave out spin–orbit coupling, which hardly changes the ground state's gap. Unless it is said below, a deep level stays put while those edges move, so its depth changes by that edge's shift.", "The defect's levels aren't settled, since at a charge of +1, −1 and −3 a run didn't finish or didn't settle.", "The study goes on without counting those runs of the defect, so none of the numbers below is settled. As the Fermi level rises through the gap, the defect's charge goes from +3 to +2, then +1, then 0, then −1, then −2, then −3, then −4. (+3/+2) lies 0.04 eV above the valence-band top and 4.78 eV below the conduction-band bottom. (+2/+1) lies 1.20 eV above the valence-band top and 3.62 eV below the conduction-band bottom. (+1/0) lies 1.82 eV above the valence-band top and 3.01 eV below the conduction-band bottom. (0/−1) lies 2.66 eV above the valence-band top and 2.17 eV below the conduction-band bottom. (−1/−2) lies 3.42 eV above the valence-band top and 1.40 eV below the conduction-band bottom. (−2/−3) lies 3.77 eV above the valence-band top and 1.06 eV below the conduction-band bottom. (−3/−4) isn't settled: it comes out 4.42 eV above the valence-band top and 0.40 eV below the conduction-band bottom, but would move towards the trapped hole's level by as much as that one is too deep. The crossing (−3/−5) doesn't depend on that, and lies 4.83 eV above the valence-band top.", "At a charge of −5, its 6 nearest O (at first 1.93 to 2.09 Å away) move about 0.3 Å outwards. At a charge of −3, with two unpaired electrons and 88% of the atoms' spin on three O, its 6 nearest O (at first 1.93 to 2.09 Å away) move about 0.25 Å outwards. At a charge of −2, with one unpaired electron and 84% of the atoms' spin on three O, its 6 nearest O (at first 1.93 to 2.09 Å away) move about 0.25 Å outwards. At a charge of −1, one O atom nearby moves 2.0 Å, into the empty site, and then has 2 O at 1.46 to 1.50 Å. At a charge of 0, with one unpaired electron and 90% of the atoms' spin on four O, one O atom nearby moves 1.9 Å, into the empty site, and then has 2 O at 1.40 Å. At a charge of −4 the defect has the trapped hole. 80% of its orbital is on one O, with 7% on another O nearby. The first O's 3 bonds to Mg, of 1.85 to 1.91 Å, lengthen by 0.07 Å.", "Formation energy, not settled: 7.40 eV with the Fermi level in mid-gap (4.34 eV at the valence-band top and 2.37 eV at the conduction-band bottom), under the conditions of growth that favour the defect most, with a chemical potential, counted from the element at 0 K, of −3.17 eV for Sb, in equilibrium with O₂ gas at 1000 K and 1 bar and solid MgO from the Materials Project. Under the conditions that favour it least, it costs 2.76 eV more.", "At a charge of −1 the defect can capture a hole from the valence-band top, which frees 2.66 eV. Its luminescence isn't settled, since the run at a charge of 0 with the atoms held didn't finish.", "At a charge of +1, −1 and −3 at least one starting structure didn't settle, or rearranged the whole cell, and is left out. At a charge of −3 or above, the vacancy's holes can bond the anions around it in many ways. So further starting structures brought those anions together, or moved one towards the empty site. The most promising new structures, if any, were also relaxed in r²SCAN, and count where it finds them clearly lower. A still lower one isn't ruled out. The spin isn't settled, since with three unpaired electrons the charge of −2 lies only about 0.02 eV higher than with one. That near the valence-band top, and at so high a charge, (+3/+2) may not lie in the gap at all, given the error of the correction for the cell's size."], "on_the_method": {"known_error": "This sort of defect wasn't checked systematically, but donors' levels deeper than 0.1 eV were 0.4 eV from measured ones on average, and anion vacancies' 0.6 eV; formation energies were 0.5 eV off for Schottky and Frenkel pairs, nearly all in halides, and a like calculation of neutral oxygen vacancies was 0.8 eV off."}}, "run_times": {"this_property": ["Our DFT code, HSE06 single point (30 atoms, 36 k-points): 46 s on 16 vCPUs (AMD EPYC).", "Our DFT code, r²SCAN single point with band energies (30 atoms, 72 k-points, bands at 4 k-points): 16 s on 4 vCPUs (AMD EPYC).", "Our DFT code, r²SCAN DFPT Γ-point phonons, permittivity and Born charges with their ground state (30 atoms, 36 k-points, further k-points of its own for the field's response): 64 s on 16 vCPUs (AMD EPYC).", "pydefect, finite-size charge corrections, 88 runs: 2 to 6 s each on 4 vCPUs, summing to 4.0 min.", "Its runs, timed or not, include those on the perfect crystal, and any on an element, but not those behind its hull of competing phases."]}}